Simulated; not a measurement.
{"formula": "SrCaMg2Si2", "space_group": "P-3m1", "property": "plasma frequency and Fermi velocity", "method": {"name": "r²SCAN", "program": "The DFT code and BoltzTraP2 26.3.1", "known_error": "In our tests on 28 metals, its plasma frequencies missed the measured ones by 13% in the median and were mostly too high, most of all in the magnets Fe and FeSn, at 1.7 and 2.6 times the measured."}, "notes": ["BoltzTraP2 interpolated the bands from 173 irreducible k-points. The sums over the Fermi surface are at 300 K, without spin–orbit coupling. The plasma frequency is Drude's, unscreened. All electrons are taken to have one mean free path λ, which isn't calculated. Correlations that make electrons heavier are left out."], "structure": {"cell": {"a": 4.642, "c": 7.87}, "sites": [["Sr", "1a", 0, 0, 0], ["Ca", "1b", 0, 0, 0.5], ["Mg", "2d", "1/3", "2/3", 0.301], ["Si", "2d", "1/3", "2/3", 0.7259]], "relaxed_in": "r²SCAN", "starting_structure": "a calculated one from the Alexandria database"}, "values": {"plasma_frequency_eV": 1.63, "rms_fermi_velocity_1e5_m_per_s": 5.27, "resistivity_times_mean_free_path_1e-16_ohm_m2": 102, "lowest_plasma_frequency_eV": 1.52, "highest_plasma_frequency_eV": 1.83, "resistivity_times_mean_free_path_along_best_axis_1e-16_ohm_m2": 90.7, "resistivity_times_mean_free_path_along_worst_axis_1e-16_ohm_m2": 108}, "ground_state": {"method": "r²SCAN", "program": "dft", "energy_above_hull_meV_per_atom": 73, "magnetic_order": "none"}, "notes_on_the_results": {"notes": ["The plasma frequency is 1.52 eV in the ab plane and 1.83 along c, with a root mean square of 1.63. On their own k-mesh, these sums have 0.090 states per eV and atom at the Fermi level.", "The resistivity times λ is 108 × 10⁻¹⁶ Ω m² in the ab plane and 90.7 along c, with a harmonic mean of 102."]}, "run_times": {"this_property": ["r²SCAN single point with band energies, 2 runs (6 atoms, 375 k-points): 13 s (bands at 69 k-points) and 19 s (bands at 173 k-points) on 4 vCPUs (AMD EPYC).", "r²SCAN single point with band energies (6 atoms, 375 k-points, bands at 320 k-points): 7 s on 16 vCPUs (AMD EPYC).", "BoltzTraP2, band interpolation and Boltzmann transport, 2 runs (6 atoms, 4 bands): 5 s (69 irreducible k-points) and 5 s (173 irreducible k-points) on 4 vCPUs (AMD EPYC).", "Together these used 4.7 vCPU-minutes."]}}